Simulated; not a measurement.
{"formula": "Sr2PtAu", "space_group": "Amm2", "property": "optical response and colour of a metal", "method": {"name": "r²SCAN", "program": "dft", "known_error": "In our tests on 21 metals, its reflectance near 633 nm missed the measured one by 4 percentage points in the median, but by 19 to 28 in copper, TiN and AuAl₂, and in an earlier test by 38 in VN."}, "notes": ["The spectrum is that of independent particles, without local fields or spin–orbit coupling. The free electrons' damping isn't calculated, but taken as 0.1 eV. The transitions between bands are smeared by 0.1 eV, and their lifetimes, which would smooth peaks and dips, are left out.", "A reflectance is a flat surface's at normal incidence, and the colour is that of its mirror reflection in daylight. They and ε are means over polarisations. The film is free-standing and has that mean ε, and the sunlight is AM1.5G. The sphere is far smaller than the wavelength, and a value for a range is a mean over photon energy. The dip is the lowest clear local minimum from 390 to 750 nm, and its place is only rough.", "r²SCAN puts the filled d bands of Au too high, so any transitions from them begin too low, in a true metal by some tenths of an eV.", "The lowest plasmon is taken as the first energy at which ε₁ rises through zero with an ε₂ under 2, or under 5 if that zero is sharp. The strongest peak of energy loss can lie far higher."], "caution": "The crystal's structure or ground state is in some doubt; see the notes after the results.", "values": {"unscreened_plasma_energy_of_free_electrons_eV": 4.13, "least_unscreened_plasma_energy_over_polarisations_eV": 3.21, "polarisation_of_plasmon_and_onset": "along a", "lowest_plasmon_eV": 1.17, "interband_onset_eV": null, "width_of_clear_window_above_plasmon_eV": 0.0, "reflectance_percent": {"450 nm": 42, "550 nm": 45, "633 nm": 41, "650 nm": 41}, "permittivity_at_633_nm": {"ε1": 3.9, "ε2": 12}, "dip_in_reflectance": {"wavelength_nm": 500, "reflectance_percent": 39}, "interband_ε2": {"0.5 eV": 3.5, "0.75 eV": 6.4, "1 eV": 9.2, "1.25 eV": 5.0, "1.5 eV": 9.3, "2 eV": 12, "3 eV": 11, "5 eV": 4.3}, "colour_CIELAB": {"L*": 72, "a*": 0, "b*": 2, "C*": 2}, "sunlight_absorbed_by_an_opaque_piece_percent": 54, "daylight_through_a_10_nm_film_percent": 35, "width_of_hyperbolic_range_eV": 0.0, "absorption_of_a_small_sphere_in_water_um2_per_um3": {"400 to 700 nm": 18, "700 to 1350 nm": 11}, "mean_interband_ε2_from_800_to_2500_nm": 6.7}, "structure": {"cell": {"a": 4.58, "b": 4.271, "c": 11.368}, "sites": [["Sr", "2a", 0, 0, 0], ["Sr", "2b", 0.5, 0, 0.2789], ["Pt", "2a", 0, 0, 0.7155], ["Au", "2b", 0.5, 0, 0.5653]], "relaxed_in": "r²SCAN", "starting_structure": "a calculated one from the Alexandria database"}, "ground_state": {"method": "r²SCAN", "program": "dft", "energy_above_hull_meV_per_atom": 8, "magnetic_order": "none"}, "notes_on_the_results": {"notes": ["The free electrons' plasma energy is 4.13 eV (4.9 along a, 4.1 along b and 3.2 along c). The plasmon is given for light polarised along a, where the crystal conducts best. With the transitions between bands, the lowest plasmon lies at 1.17 eV, where that polarisation's ε₁ rises through zero and ε₂, with the free electrons' part, is 3.0. With such a loss a zero counts only if its width is under a fifth of its energy, and this one's width is 0.12 eV, which depends on the assumed damping. By axis, the lowest plasmons are: 1.17 eV along a, none under 8 eV (a zero at 1.31 eV is too damped) along b and 7.71 eV (a zero at 0.62 eV is too damped) along c.", "Up to 8 eV, the mean ε₂ of the transitions between bands has local peaks of 10 at 0.9 eV and 14 at 1.8 eV. For light polarised along a, the ε₂ of the transitions between bands is already over 1 at 0.3 eV, the lowest energy that is looked at, so no onset is given. It is over 1 at the plasmon, so no clear window, in which it would stay under 1, opens there.", "At 633 nm, by axis, ε is 0.11 + 18i along a, 8.3 + 6.4i along b and 3.4 + 13i along c. Depending on the polarisation, it reflects 52% along a, 30% along b and 42% along c, a contrast of 21 points by the unrounded values.", "Between 0.5 and 5 eV, a small sphere of it in water absorbs with its most prominent peak at 1.12 eV, where its cross-section for each volume is 23 μm² per μm³ and ε is −2.7 + 3.2i for the polarisation that absorbs most. By 5 eV that cross-section has risen further, to 88. The sphere's plasmon needs ε₁ near −3.5 and a small ε₂.", "From 3.81 eV to 6.32 eV, ε₁ is negative for one polarisation and positive for another, and that is the widest of several such stretches. But to count as hyperbolic it has to be larger in size than ε₂ in both, and no such range is 0.05 eV wide. Within that stretch it comes nearest at 4.20 eV, where ε is −3.0 + 4.9i along a, 1.8 + 5.0i along b and −0.65 + 6.7i along c.", "The remaining notes are on the crystal's structure and ground state.", "The crystal lies 8 meV per atom above another structure of this formula, one from Alexandria in space group P2_1/m."]}, "run_times": {"this_property": ["r²SCAN single point with independent-particle optics (4 atoms, 560 k-points, 140-point k-mesh for the optics, 76 bands, k·p interpolation between the k-points): 28 s on 4 vCPUs (AMD EPYC)."]}}